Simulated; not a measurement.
{"series": "S on the dangling bonds in a stack of SiO₂ on Si(110)", "what_changes": "the site", "about": "These values are gathered from the members' own records, and the series may have further members that aren't given here. A pair of members is compared in the methods that have both. The methods disagree on it if two put it in opposite orders, each by more than any stated margin, and it's otherwise too close to tell if one is within that margin. Signs are counted likewise. A percentage is null where the mean size is within the margin. Agreement between methods doesn't show that they're right.", "quantities": [{"quantity": "the binding energy against the free atoms or radicals, in eV, with the Fermi level at mid-gap in Si", "methods_and_checks": ["Plane-wave PAW DFT, with waves that fade out about a cutoff of 510 eV and end at 561, the one k-point (¼, ¼, ¼) and 0.01 eV of Gaussian smearing. The meta-GGA r²SCAN and the screened hybrid HSE06 each relaxed all the atoms, at a fixed lattice. The learned potential PET-MAD proposed the forms. Each defect is in its lowest held charge, and a group such as OH is whole unless a note says otherwise. A layer's band edges are calculated apart, in the same functional on a k-mesh, and lined up by the potential at its inner atoms. They are the bulk material's, and lack a thin layer's confinement, though a monolayer's are those of the lone sheet. A crystal's have r²SCAN's shift from spin–orbit coupling, which nothing else has, and a glass's lie in the tails of its bands. Against 10 measured activation energies of H₂'s reaction with dangling bonds and of the H's loss, with zero-point terms, HSE06 was 0.35 eV off on average (16% of their size). That missed our marks, but beat predicting no change between like cases. The others' mean misses were: HISS 0.36 eV (17%), r²SCAN 0.39 eV (18%). At the Si and Ge of a channel, its barriers counted from H₂ in the gas were on average 0.33 eV too low (21%), and its energies to free an H atom 0.48 eV too high (18%). Some of the measured barriers count from H₂ dissolved in the oxide, which could move that first error by 0.1 eV (6%) either way. Those are all in Si, SiGe, SiC or SiO₂, and no other material's, passivant's or step's energy was checked. r²SCAN's anharmonic X–H stretches were on average 2.6% from 12 measured ones, some of them on free surfaces. That failed our check, as it did no better between like cases than predicting no change. Against 10 measured levels of dangling bonds at Si and SiC under SiO₂, HSE06 was 0.58 eV off on average (28% of the gap). That failed our check, as it did no better between like cases than predicting no change. On Si its +1/0 levels were on average 0.31 eV too low (28%), and its 0/−1 levels 0.13 eV too high (12%). On SiC those of a C adatom over a second-layer C, which may not be the measured centre, were 2.01 eV too high (62%). Against 46 measured levels of main-group defects in bulk crystals, placed in the middle of such stacks' channels, HSE06 gave a value for 43, and was 0.13 eV off on average (7% of the gap). That missed our marks, but beat predicting no change between like cases. Against 24 measured levels of transition metals placed likewise, HSE06 was 0.18 eV off on average (13% of the gap). That passed our check. Against 9 measured levels in insulators, which are less surely assigned, HSE06 gave a value for 7, and was 0.54 eV off on average (8% of the insulator's calculated gap), mostly too low. That missed our marks, but beat predicting no change between like cases. Against 36 measured valence offsets at insulators, HSE06 was 0.73 eV off on average (36% of their size), mostly too low. That missed our marks, but beat predicting no change between like cases. HSE06's isotropic hyperfine couplings were a median of 22% from 9 measured ones. That missed our marks, but beat predicting no change between like cases. For SiO₂ on Si(110), the HSE06 barrier for holes from Si into amorphous SiO₂, as a mean over its interfaces, is 0.91 eV (20%) under the median of 4 laboratories' measurements. For SiO₂ on Si(110), the HSE06 barrier for electrons from the valence edge of Si into amorphous SiO₂, as a mean over its interfaces, is 0.33 eV (8%) under the median of 2 laboratories' measurements."], "members": [{"member": "a dangling bond on Si, backed by three O, at H127, 4.3 Å into the amorphous SiO₂ from interface 2, Si(110) under SiO₂", "note": "At mid-gap HSE06 has the charge +1 when bare, and 0 with the passivant. The stack was built round an H atom at this site, so a larger passivant may have less room than one that was there as the insulator grew.", "HSE06": 3.19, "HISS": 3.17, "r²SCAN": 3.57}, {"member": "a dangling bond on Si, backed by two O and one Si, at H123, 1.4 Å into the amorphous SiO₂ from interface 1, Si(110) under SiO₂", "note": "At mid-gap HSE06 has the charge +1 when bare, and −1 with the passivant. The stack was built round an H atom at this site, so a larger passivant may have less room than one that was there as the insulator grew. In HSE06 the passivant isn't only a cap, as it also bonds to other atoms: in charge +1, Si113 and Si117; in charge 0, Si117; in charge −1, Si130. Such a charge's energies aren't those of one bond.", "HSE06": 3.73, "HISS": 3.57, "r²SCAN": 4.08}], "agreement": {"margin": 0.05, "all methods": {"on_each_member's_sign": {"agree": 2, "disagree": 0}, "on_each_pair's_order": {"agree": 1, "disagree": 0}}, "HISS against HSE06": {"on_each_member's_sign": {"agree": 2, "disagree": 0}, "on_each_pair's_order": {"agree": 1, "disagree": 0}, "mean_difference": -0.09, "mean_absolute_difference_as_percent_of_the_mean_size": 2.6, "mean_absolute_difference_in_changes_between_members_as_percent_of_their_mean_size": 25.9}, "r²SCAN against HSE06": {"on_each_member's_sign": {"agree": 2, "disagree": 0}, "on_each_pair's_order": {"agree": 1, "disagree": 0}, "mean_difference": 0.365, "mean_absolute_difference_as_percent_of_the_mean_size": 10.5, "mean_absolute_difference_in_changes_between_members_as_percent_of_their_mean_size": 5.6}}}, {"quantity": "the energy that passivation takes up, in eV, with atoms exchanged with their elements and the Fermi level at mid-gap in Si", "methods_and_checks": ["Plane-wave PAW DFT, with waves that fade out about a cutoff of 510 eV and end at 561, the one k-point (¼, ¼, ¼) and 0.01 eV of Gaussian smearing. The meta-GGA r²SCAN and the screened hybrid HSE06 each relaxed all the atoms, at a fixed lattice. The learned potential PET-MAD proposed the forms. Each defect is in its lowest held charge, and a group such as OH is whole unless a note says otherwise. A layer's band edges are calculated apart, in the same functional on a k-mesh, and lined up by the potential at its inner atoms. They are the bulk material's, and lack a thin layer's confinement, though a monolayer's are those of the lone sheet. A crystal's have r²SCAN's shift from spin–orbit coupling, which nothing else has, and a glass's lie in the tails of its bands. Against 10 measured activation energies of H₂'s reaction with dangling bonds and of the H's loss, with zero-point terms, HSE06 was 0.35 eV off on average (16% of their size). That missed our marks, but beat predicting no change between like cases. The others' mean misses were: HISS 0.36 eV (17%), r²SCAN 0.39 eV (18%). At the Si and Ge of a channel, its barriers counted from H₂ in the gas were on average 0.33 eV too low (21%), and its energies to free an H atom 0.48 eV too high (18%). Some of the measured barriers count from H₂ dissolved in the oxide, which could move that first error by 0.1 eV (6%) either way. Those are all in Si, SiGe, SiC or SiO₂, and no other material's, passivant's or step's energy was checked. r²SCAN's anharmonic X–H stretches were on average 2.6% from 12 measured ones, some of them on free surfaces. That failed our check, as it did no better between like cases than predicting no change. Against 10 measured levels of dangling bonds at Si and SiC under SiO₂, HSE06 was 0.58 eV off on average (28% of the gap). That failed our check, as it did no better between like cases than predicting no change. On Si its +1/0 levels were on average 0.31 eV too low (28%), and its 0/−1 levels 0.13 eV too high (12%). On SiC those of a C adatom over a second-layer C, which may not be the measured centre, were 2.01 eV too high (62%). Against 46 measured levels of main-group defects in bulk crystals, placed in the middle of such stacks' channels, HSE06 gave a value for 43, and was 0.13 eV off on average (7% of the gap). That missed our marks, but beat predicting no change between like cases. Against 24 measured levels of transition metals placed likewise, HSE06 was 0.18 eV off on average (13% of the gap). That passed our check. Against 9 measured levels in insulators, which are less surely assigned, HSE06 gave a value for 7, and was 0.54 eV off on average (8% of the insulator's calculated gap), mostly too low. That missed our marks, but beat predicting no change between like cases. Against 36 measured valence offsets at insulators, HSE06 was 0.73 eV off on average (36% of their size), mostly too low. That missed our marks, but beat predicting no change between like cases. HSE06's isotropic hyperfine couplings were a median of 22% from 9 measured ones. That missed our marks, but beat predicting no change between like cases. For SiO₂ on Si(110), the HSE06 barrier for holes from Si into amorphous SiO₂, as a mean over its interfaces, is 0.91 eV (20%) under the median of 4 laboratories' measurements. For SiO₂ on Si(110), the HSE06 barrier for electrons from the valence edge of Si into amorphous SiO₂, as a mean over its interfaces, is 0.33 eV (8%) under the median of 2 laboratories' measurements."], "members": [{"member": "a dangling bond on Si, backed by three O, at H127, 4.3 Å into the amorphous SiO₂ from interface 2, Si(110) under SiO₂", "note": "At mid-gap HSE06 has the charge +1 when bare, and 0 with the passivant. The stack was built round an H atom at this site, so a larger passivant may have less room than one that was there as the insulator grew."}, {"member": "a dangling bond on Si, backed by two O and one Si, at H123, 1.4 Å into the amorphous SiO₂ from interface 1, Si(110) under SiO₂", "note": "At mid-gap HSE06 has the charge +1 when bare, and −1 with the passivant. The stack was built round an H atom at this site, so a larger passivant may have less room than one that was there as the insulator grew. In HSE06 the passivant isn't only a cap, as it also bonds to other atoms: in charge +1, Si113 and Si117; in charge 0, Si117; in charge −1, Si130. Such a charge's energies aren't those of one bond.", "HSE06": -0.88, "HISS": -0.88, "r²SCAN": -1.14}]}, {"quantity": "the level 0/−1 with the passivant, in eV over the valence edge of Si", "methods_and_checks": ["Plane-wave PAW DFT, with waves that fade out about a cutoff of 510 eV and end at 561, the one k-point (¼, ¼, ¼) and 0.01 eV of Gaussian smearing. The meta-GGA r²SCAN and the screened hybrid HSE06 each relaxed all the atoms, at a fixed lattice. The learned potential PET-MAD proposed the forms. Each defect is in its lowest held charge, and a group such as OH is whole unless a note says otherwise. A layer's band edges are calculated apart, in the same functional on a k-mesh, and lined up by the potential at its inner atoms. They are the bulk material's, and lack a thin layer's confinement, though a monolayer's are those of the lone sheet. A crystal's have r²SCAN's shift from spin–orbit coupling, which nothing else has, and a glass's lie in the tails of its bands. Against 10 measured activation energies of H₂'s reaction with dangling bonds and of the H's loss, with zero-point terms, HSE06 was 0.35 eV off on average (16% of their size). That missed our marks, but beat predicting no change between like cases. The others' mean misses were: HISS 0.36 eV (17%), r²SCAN 0.39 eV (18%). At the Si and Ge of a channel, its barriers counted from H₂ in the gas were on average 0.33 eV too low (21%), and its energies to free an H atom 0.48 eV too high (18%). Some of the measured barriers count from H₂ dissolved in the oxide, which could move that first error by 0.1 eV (6%) either way. Those are all in Si, SiGe, SiC or SiO₂, and no other material's, passivant's or step's energy was checked. r²SCAN's anharmonic X–H stretches were on average 2.6% from 12 measured ones, some of them on free surfaces. That failed our check, as it did no better between like cases than predicting no change. Against 10 measured levels of dangling bonds at Si and SiC under SiO₂, HSE06 was 0.58 eV off on average (28% of the gap). That failed our check, as it did no better between like cases than predicting no change. On Si its +1/0 levels were on average 0.31 eV too low (28%), and its 0/−1 levels 0.13 eV too high (12%). On SiC those of a C adatom over a second-layer C, which may not be the measured centre, were 2.01 eV too high (62%). Against 46 measured levels of main-group defects in bulk crystals, placed in the middle of such stacks' channels, HSE06 gave a value for 43, and was 0.13 eV off on average (7% of the gap). That missed our marks, but beat predicting no change between like cases. Against 24 measured levels of transition metals placed likewise, HSE06 was 0.18 eV off on average (13% of the gap). That passed our check. Against 9 measured levels in insulators, which are less surely assigned, HSE06 gave a value for 7, and was 0.54 eV off on average (8% of the insulator's calculated gap), mostly too low. That missed our marks, but beat predicting no change between like cases. Against 36 measured valence offsets at insulators, HSE06 was 0.73 eV off on average (36% of their size), mostly too low. That missed our marks, but beat predicting no change between like cases. HSE06's isotropic hyperfine couplings were a median of 22% from 9 measured ones. That missed our marks, but beat predicting no change between like cases. For SiO₂ on Si(110), the HSE06 barrier for holes from Si into amorphous SiO₂, as a mean over its interfaces, is 0.91 eV (20%) under the median of 4 laboratories' measurements. For SiO₂ on Si(110), the HSE06 barrier for electrons from the valence edge of Si into amorphous SiO₂, as a mean over its interfaces, is 0.33 eV (8%) under the median of 2 laboratories' measurements."], "members": [{"member": "a dangling bond on Si, backed by three O, at H127, 4.3 Å into the amorphous SiO₂ from interface 2, Si(110) under SiO₂", "note": "The stack was built round an H atom at this site, so a larger passivant may have less room than one that was there as the insulator grew.", "HSE06": 0.66, "HISS": 0.94, "TASK": 0.12, "r²SCAN": 0.31}, {"member": "a dangling bond on Si, backed by two O and one Si, at H123, 1.4 Å into the amorphous SiO₂ from interface 1, Si(110) under SiO₂", "note": "In HSE06 these two charges are never the lowest together. The stack was built round an H atom at this site, so a larger passivant may have less room than one that was there as the insulator grew. In HSE06 the passivant isn't only a cap, as it also bonds to other atoms: in charge +1, Si113 and Si117; in charge 0, Si117; in charge −1, Si130. Such a charge's energies aren't those of one bond.", "HSE06": -0.04, "HISS": 0.13, "TASK": -0.38, "r²SCAN": -0.29}], "agreement": {"margin": 0.05, "HISS against HSE06": {"on_each_member's_sign": {"agree": 1, "disagree": 0, "too_close_to_tell": 1}, "on_each_pair's_order": {"agree": 1, "disagree": 0}, "mean_difference": 0.225, "mean_absolute_difference_as_percent_of_the_mean_size": 64.3, "mean_absolute_difference_in_changes_between_members_as_percent_of_their_mean_size": 15.7}, "TASK against HSE06": {"on_each_member's_sign": {"agree": 1, "disagree": 0, "too_close_to_tell": 1}, "on_each_pair's_order": {"agree": 1, "disagree": 0}, "mean_difference": -0.44, "mean_absolute_difference_as_percent_of_the_mean_size": 125.7, "mean_absolute_difference_in_changes_between_members_as_percent_of_their_mean_size": 28.6}, "r²SCAN against HSE06": {"on_each_member's_sign": {"agree": 1, "disagree": 0, "too_close_to_tell": 1}, "on_each_pair's_order": {"agree": 1, "disagree": 0}, "mean_difference": -0.3, "mean_absolute_difference_as_percent_of_the_mean_size": 85.7, "mean_absolute_difference_in_changes_between_members_as_percent_of_their_mean_size": 14.3}}}]}